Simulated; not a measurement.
{"material": "amorphous SiO₂/largely crystalline HfO₂ with an oxide layer of 50% B and 50% Mo", "family": "dipole layers between amorphous silica and largely crystalline hafnia", "design": {"dopant": "Mo", "codopant": "B", "share": 50}, "added_cations_1e14_per_cm2": {"B": 3.63, "Mo": 3.63}, "method": "Learned potentials made this structure. NEP89 quenched the two films, and PET-MAD relaxed them, and then, with every mass set to 25 u, melted the middle of the stack at 5000 K, held it at 3200 K for 4.5 ps, cooled it to 1400 K in 9 ps and then to 100 K, and relaxed it. r²SCAN at 500 eV (PAW, Γ point, dipole correction) then relaxed it for up to 12 steps, towards 0.12 eV/Å. Atoms tagged 0 stayed where the potentials put them, and those tagged 2 moved as one body. The undoped stacks' and crystalline oxides' values were calculated beforehand in the DFT code, with the same PAW files. A threshold shift is the vacuum step of a blank, which is the same stack with a layer of HfO₂, less this stack's.", "check_against_measurements": "This method missed its check: for six elements, differences between mean shifts were 0.32 V off, where 0.25 was allowed and predicting no change gives 0.44. That supports a large change's direction, and not its size. The other quantities are unchecked. No measured shift was compared for B. No measured shift was compared for Mo.", "limits": "There is no silicon channel, gate metal or fixed charge, and the layer was put at the interface by hand. The potentials have no explicit long-range electrostatics. PET-MAD's energies favour large dipoles more than r²SCAN's do, so it probably exaggerates differences between layers. The slab's free faces can set its gap. The melt's height is fixed by an assumed volume for each oxide, which the added thickness mostly repeats.", "note": "This is one small glass. Its step scatters from glass to glass by 0.6 to 1.2 V, depending on the layer, so only the mean of many is a prediction. A state's shares are as the DFT code divides it among the atoms, and another division would give other shares.", "zero_of_the_shifts": "The blank only adds HfO₂ to HfO₂, which should shift nothing, yet its vacuum step lies 0.26 ± 0.05 V from that of the stack with no layer, for an unknown cause. So the zero of these shifts is unsure by about that much, and those from the blank were mostly more negative than the measured ones. This layer's mean shift is negative from the blank and positive from the stack with no layer, so the calculation doesn't show which way it moves a threshold.", "threshold_shift_of_all_cells_V": {"mean": -0.224, "standard_error": 0.072, "cells": 122, "mean_from_the_stack_with_no_layer": 0.048}, "r2SCAN": {"vacuum_step_hafnia_less_silica_eV": -1.279, "slab_gap_eV": 2.698, "highest_filled_state_shares": {"O": 0.95, "Si": 0.0, "Hf": 0.05, "B": 0.0, "Mo": 0.0}, "lowest_empty_state_shares": {"O": 0.39, "Si": 0.0, "Hf": 0.03, "B": 0.01, "Mo": 0.56}, "threshold_shift_V": 0.281, "largest_force_left_eV_per_angstrom": 0.069, "dopants": {"B": {"effective_coordination_number": 3.18, "oxygen_bond_angstrom": 1.391, "share_of_its_oxygens_on_Si": 0.33, "share_of_its_oxygens_on_Hf": 0.5}, "Mo": {"effective_coordination_number": 3.88, "oxygen_bond_angstrom": 1.768, "share_of_its_oxygens_on_Si": 0.12, "share_of_its_oxygens_on_Hf": 0.56}}, "Si_O_Si_bridges": 44, "oxygens_on_one_Si": 8, "O_O_bonds": 0}, "structure_from_the_learned_potentials": {"cell_angstrom": [10.5, 10.5, 30.0], "elements": "O O Si Si Si Si O Si O O O Si O O O O O O O O Si Si Si Si O O O O O O O Si O O O O O O Si O Si O O O Si Si Si Si O O Si Si Si O O O Si O O O O O O Si Si Si O O O O O O Hf O O O Hf O Hf O O Hf Hf O Hf O O O O Hf O Hf Hf O O O O O O O O O O O O O O O O Hf O O Hf Hf O Hf O O O O Hf Hf Hf O Hf Hf Hf Hf O O O O O O Hf O O O O Hf Hf O O Hf O B Mo Mo O O B O Mo O O O B O B O O O O Mo O O O O O O", "tags": "01000011111001110101001001000010001001101101101111101111101100010011000011211122222122212221112211222121211111121222211212121221121122211211212111111111111111111111111111", "positions_angstrom": [[1.488, 1.186, 7.029], [3.604, 1.483, 9.939], [5.208, 3.607, 6.373], [2.001, 6.512, 8.594], [0.108, 1.765, 7.723], [2.524, 10.424, 6.803], [3.036, 5.881, 15.974], [8.172, 3.143, 9.896], [1.613, 2.987, 11.009], [5.219, 9.831, 12.872], [6.229, 4.426, 17.351], [10.142, 4.735, 8.023], [2.964, 9.984, 8.322], [9.173, 10.041, 10.782], [4.346, 9.505, 10.322], [7.875, 2.411, 15.229], [0.076, 7.246, 5.229], [8.514, 0.525, 13.27], [6.92, 10.474, 6.241], [6.083, 1.258, 13.952], [5.449, 0.636, 6.575], [6.545, 5.991, 6.514], [4.295, 4.852, 11.606], [3.738, 6.014, 6.238], [5.057, 3.62, 7.989], [6.708, 3.836, 10.021], [7.717, 6.801, 5.758], [5.443, 2.107, 5.896], [2.614, 6.814, 5.405], [1.752, 9.341, 5.871], [2.209, 7.13, 10.054], [5.653, 4.68, 9.052], [9.348, 0.839, 7.214], [1.266, 7.563, 7.598], [6.699, 10.127, 10.737], [9.539, 5.99, 7.203], [3.376, 6.123, 7.823], [2.964, 5.624, 12.077], [0.756, 7.931, 13.273], [9.103, 8.836, 6.344], [5.516, 9.275, 11.393], [0.206, 1.674, 9.331], [10.342, 3.314, 7.243], [9.26, 2.99, 11.123], [5.985, 6.77, 12.887], [9.23, 7.217, 6.158], [3.024, 2.21, 11.256], [7.611, 1.006, 14.501], [4.546, 5.246, 10.056], [8.955, 4.264, 9.014], [0.182, 2.226, 10.869], [4.172, 0.146, 9.2], [2.038, 6.869, 11.634], [7.507, 6.823, 13.306], [10.317, 9.209, 13.058], [2.297, 8.156, 12.646], [9.659, 10.435, 12.285], [7.96, 9.428, 8.438], [2.887, 1.144, 12.465], [7.913, 1.56, 9.449], [6.523, 4.466, 5.947], [3.907, 4.44, 5.81], [3.986, 0.092, 6.056], [7.951, 10.434, 9.788], [1.427, 7.761, 5.981], [8.323, 10.082, 7.012], [5.55, 5.264, 12.511], [0.485, 6.726, 12.142], [5.176, 6.732, 6.048], [1.083, 5.178, 8.634], [6.45, 5.825, 8.165], [5.37, 0.556, 8.195], [7.61, 1.725, 20.519], [5.558, 0.329, 21.079], [7.581, 4.263, 22.948], [9.594, 8.412, 20.397], [4.122, 9.135, 20.543], [0.472, 3.173, 19.075], [7.582, 8.044, 24.327], [0.586, 6.798, 22.746], [4.082, 4.269, 22.958], [5.832, 5.38, 23.232], [4.08, 8.047, 24.333], [9.13, 5.228, 14.109], [5.832, 0.136, 23.24], [0.582, 4.268, 22.958], [9.331, 1.498, 24.72], [7.741, 8.263, 17.804], [2.33, 1.503, 24.727], [4.081, 2.799, 24.351], [5.832, 1.5, 24.718], [9.398, 4.483, 19.284], [7.374, 6.213, 16.995], [2.288, 2.858, 20.833], [2.332, 9.196, 24.764], [2.331, 3.948, 24.771], [2.082, 5.473, 21.123], [0.254, 1.085, 12.006], [9.328, 3.944, 24.769], [0.584, 9.522, 22.948], [4.074, 1.55, 22.765], [6.158, 5.582, 21.117], [2.33, 6.753, 24.711], [1.183, 4.611, 14.762], [7.58, 1.546, 22.762], [6.933, 5.256, 15.109], [5.289, 1.645, 16.614], [5.842, 2.838, 20.695], [7.529, 5.944, 19.059], [6.0, 4.459, 19.458], [7.742, 3.279, 19.153], [4.069, 6.798, 22.747], [7.474, 7.123, 20.708], [0.583, 8.046, 24.332], [5.834, 9.191, 24.759], [2.332, 0.141, 23.245], [7.582, 9.518, 22.941], [9.244, 5.178, 17.263], [2.345, 3.609, 17.125], [4.08, 9.523, 22.948], [0.827, 7.019, 20.624], [0.581, 2.798, 24.352], [4.071, 1.836, 20.789], [9.333, 6.748, 24.7], [0.551, 1.762, 20.592], [9.332, 5.379, 23.232], [2.331, 5.386, 23.236], [2.181, 4.39, 19.427], [5.897, 8.21, 20.536], [5.835, 3.945, 24.77], [9.804, 10.01, 17.218], [2.756, 0.242, 21.081], [5.83, 6.751, 24.698], [0.583, 1.55, 22.765], [7.581, 2.796, 24.348], [4.362, 9.8, 18.609], [9.336, 2.745, 20.909], [9.33, 9.189, 24.757], [5.479, 7.098, 16.932], [6.188, 3.411, 15.68], [9.333, 0.135, 23.241], [4.085, 4.653, 19.149], [7.58, 6.792, 22.744], [10.22, 5.873, 15.526], [2.452, 8.088, 20.384], [7.998, 6.044, 14.378], [8.144, 9.933, 17.38], [4.17, 7.215, 15.734], [4.34, 3.843, 14.908], [0.363, 10.431, 19.725], [9.855, 9.776, 20.351], [2.248, 2.192, 14.545], [3.998, 0.74, 17.521], [8.469, 7.017, 15.503], [9.074, 0.168, 21.127], [5.751, 7.699, 11.578], [2.976, 1.277, 13.815], [9.358, 5.7, 20.976], [5.081, 0.352, 13.729], [0.698, 7.444, 14.791], [3.406, 8.683, 16.043], [4.949, 7.272, 14.068], [7.672, 0.51, 18.769], [2.596, 3.801, 15.436], [4.113, 3.272, 11.771], [3.702, 1.95, 18.795], [7.51, 10.34, 15.67], [2.503, 0.636, 16.776], [3.926, 0.538, 14.446], [0.719, 5.818, 19.005]]}, "structure_after_r2SCAN": {"cell_angstrom": [10.5, 10.5, 30.0], "elements": "O O Si Si Si Si O Si O O O Si O O O O O O O O Si Si Si Si O O O O O O O Si O O O O O O Si O Si O O O Si Si Si Si O O Si Si Si O O O Si O O O O O O Si Si Si O O O O O O Hf O O O Hf O Hf O O Hf Hf O Hf O O O O Hf O Hf Hf O O O O O O O O O O O O O O O O Hf O O Hf Hf O Hf O O O O Hf Hf Hf O Hf Hf Hf Hf O O O O O O Hf O O O O Hf Hf O O Hf O B Mo Mo O O B O Mo O O O B O B O O O O Mo O O O O O O", "tags": "01000011111001110101001001000010001001101101101111101111101100010011000011211122222122212221112211222121211111121222211212121221121122211211212111111111111111111111111111", "positions_angstrom": [[1.488, 1.186, 7.029], [3.627, 1.431, 10.034], [5.208, 3.607, 6.373], [2.001, 6.512, 8.594], [0.108, 1.765, 7.723], [2.524, 10.424, 6.803], [3.477, 5.908, 16.014], [8.19, 3.146, 9.901], [1.648, 2.996, 11.023], [5.135, 9.854, 12.795], [6.636, 4.353, 17.49], [10.142, 4.735, 8.023], [2.964, 9.984, 8.322], [9.202, 10.01, 10.767], [4.453, 9.425, 10.235], [8.064, 2.304, 15.258], [0.076, 7.246, 5.229], [8.616, 0.46, 13.281], [6.92, 10.474, 6.241], [6.247, 1.006, 14.098], [5.449, 0.636, 6.575], [6.545, 5.991, 6.514], [4.374, 4.882, 11.627], [3.738, 6.014, 6.238], [5.057, 3.62, 7.989], [6.716, 3.828, 10.012], [7.717, 6.801, 5.758], [5.443, 2.107, 5.896], [2.614, 6.814, 5.405], [1.752, 9.341, 5.871], [2.232, 7.114, 10.054], [5.653, 4.68, 9.052], [9.348, 0.839, 7.214], [1.266, 7.563, 7.598], [6.733, 10.225, 10.767], [9.539, 5.99, 7.203], [3.376, 6.123, 7.823], [3.064, 5.668, 12.114], [0.896, 7.962, 13.286], [9.103, 8.836, 6.344], [5.586, 9.282, 11.366], [0.233, 1.692, 9.328], [10.342, 3.314, 7.243], [9.283, 2.987, 11.125], [6.242, 6.754, 12.887], [9.23, 7.217, 6.158], [3.055, 2.226, 11.321], [7.792, 0.872, 14.587], [4.578, 5.272, 10.071], [8.966, 4.273, 9.026], [0.214, 2.24, 10.865], [4.172, 0.146, 9.2], [2.12, 6.882, 11.64], [7.765, 6.627, 13.293], [10.416, 9.194, 13.032], [2.401, 8.201, 12.596], [9.735, 10.402, 12.255], [7.96, 9.428, 8.438], [2.901, 1.238, 12.587], [7.958, 1.567, 9.435], [6.523, 4.466, 5.947], [3.907, 4.44, 5.81], [3.986, 0.092, 6.056], [7.979, 10.445, 9.786], [1.427, 7.761, 5.981], [8.323, 10.082, 7.012], [5.644, 5.304, 12.505], [0.596, 6.719, 12.211], [5.176, 6.732, 6.048], [1.083, 5.178, 8.634], [6.45, 5.825, 8.165], [5.37, 0.556, 8.195], [8.096, 1.643, 20.633], [6.038, 0.247, 21.202], [8.078, 4.189, 23.07], [10.084, 8.339, 20.513], [4.609, 9.05, 20.678], [0.929, 3.086, 19.204], [8.079, 7.97, 24.449], [1.083, 6.723, 22.868], [4.578, 4.194, 23.08], [6.329, 5.305, 23.353], [4.577, 7.972, 24.455], [9.418, 5.11, 14.18], [6.329, 0.061, 23.362], [1.078, 4.194, 23.079], [9.828, 1.424, 24.842], [8.221, 8.168, 17.892], [2.827, 1.428, 24.849], [4.578, 2.724, 24.473], [6.329, 1.426, 24.84], [9.876, 4.44, 19.364], [7.762, 6.126, 17.091], [2.743, 2.779, 21.009], [2.829, 9.121, 24.886], [2.828, 3.873, 24.892], [2.558, 5.398, 21.244], [0.306, 1.064, 11.962], [9.825, 3.869, 24.891], [1.081, 9.448, 23.07], [4.571, 1.475, 22.886], [6.655, 5.504, 21.244], [2.827, 6.678, 24.833], [1.577, 4.718, 14.822], [8.077, 1.471, 22.884], [7.215, 5.149, 15.193], [5.559, 1.596, 16.748], [6.324, 2.736, 20.806], [7.993, 5.864, 19.157], [6.486, 4.366, 19.604], [8.228, 3.198, 19.26], [4.566, 6.724, 22.869], [7.967, 7.037, 20.823], [1.08, 7.971, 24.454], [6.33, 9.117, 24.881], [2.828, 0.067, 23.367], [8.078, 9.444, 23.063], [9.668, 5.165, 17.315], [2.7, 3.685, 17.244], [4.577, 9.448, 23.07], [1.311, 6.936, 20.743], [1.078, 2.724, 24.474], [4.535, 1.767, 20.915], [9.83, 6.674, 24.821], [1.009, 1.684, 20.724], [9.828, 5.304, 23.353], [2.828, 5.311, 23.358], [2.644, 4.28, 19.57], [6.394, 8.13, 20.631], [6.332, 3.87, 24.892], [10.239, 9.939, 17.271], [3.257, 0.16, 21.214], [6.327, 6.677, 24.82], [1.08, 1.476, 22.887], [8.078, 2.722, 24.47], [4.736, 9.754, 18.749], [9.803, 2.67, 21.044], [9.827, 9.114, 24.879], [5.896, 7.074, 17.032], [6.466, 3.346, 15.823], [9.83, 0.061, 23.362], [4.56, 4.498, 19.324], [8.077, 6.717, 22.866], [10.518, 5.871, 15.534], [2.935, 8.006, 20.527], [8.259, 5.905, 14.416], [8.584, 9.847, 17.476], [4.605, 7.247, 15.826], [4.638, 3.75, 14.981], [0.862, 10.347, 19.829], [10.361, 9.696, 20.461], [2.422, 2.23, 14.73], [4.284, 0.667, 17.664], [8.719, 6.93, 15.512], [9.586, 0.098, 21.24], [6.02, 7.751, 11.623], [3.082, 1.32, 13.928], [9.832, 5.623, 21.08], [5.153, 0.268, 13.772], [0.905, 7.509, 14.814], [3.856, 8.721, 16.172], [5.338, 7.333, 14.143], [8.154, 0.422, 18.873], [2.915, 3.829, 15.545], [4.159, 3.303, 11.787], [3.986, 1.878, 18.935], [7.858, 10.249, 15.795], [2.779, 0.573, 16.935], [4.028, 0.546, 14.507], [1.189, 5.728, 19.126]]}, "run_times": ["melt and quench of 2 cells with the learned potential PET-MAD, 64 runs (170 atoms): 2,168 to 5,358 s each on 4 vCPUs (AMD EPYC, Intel Xeon).", "r²SCAN relaxation, 128 runs (170 atoms): 112 to 1,341 s each on 16 vCPUs (AMD EPYC, Intel Xeon).", "HSE06 single point, 4 runs (170 atoms): 652 to 922 s each on 16 vCPUs (AMD EPYC, Intel Xeon)."]}